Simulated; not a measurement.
{"formula": "CsK3Ag2As2", "space_group": "Pm", "property": "relaxed structure and formation energy", "method": {"name": "r²SCAN+rVV10", "program": "dft"}, "notes": ["A learned potential took the relaxation's first steps, and DFT finished it. No distortion of lower symmetry was looked for, except any that an order of spins or orbitals brings, so the crystal may be unstable against one.", "The hull is built from a list of measured and predicted phases of these elements, in the same method. Most of those were relaxed by a learned potential and then loosely by DFT, which in a few left the potential's cell as it was.", "In our tests the cohesive energies of 22 transition metals missed by 0.4 eV per atom on average, and a compound carries its elements' errors in proportion.", "A label such as K1 counts that element's sites, in the structure's order.", "The formation energy is relative to bcc Cs, bcc K, fcc Ag and grey As.", "Our list of phases has no other structure of this formula, so none was compared.", "The gap in r²SCAN+rVV10 is typically 20 to 30% too narrow, by our tests."], "structure": {"cell": {"a": 6.284, "b": 6.025, "c": 6.728, "beta": 104.44}, "sites": [["Cs", "1a", 0, 0, 0], ["K", "1a", 0.3531, 0, 0.6689], ["K", "1b", 0.0867, 0.5, 0.3624], ["K", "1b", 0.741, 0.5, 0.6952], ["Ag", "2c", 0.5499, 0.2521, 0.1866], ["As", "1a", 0.7855, 0, 0.4549], ["As", "1b", 0.3087, 0.5, 0.9179]], "relaxed_in": "r²SCAN+rVV10", "before_relaxation": {"source": "a calculated one from the Open Quantum Materials Database", "space_group": "Pm", "cell": {"a": 6.519, "b": 6.21, "c": 6.673, "beta": 104.49}, "sites": [["Cs", "1a", 0, 0, 0], ["K", "1a", 0.351, 0, 0.6612], ["K", "1b", 0.0619, 0.5, 0.3684], ["K", "1b", 0.7132, 0.5, 0.7037], ["Ag", "2c", 0.5383, 0.2518, 0.1859], ["As", "1a", 0.775, 0, 0.451], ["As", "1b", 0.2917, 0.5, 0.9249]]}}, "values": {"formation_energy_eV_per_atom": -0.471, "energy_above_hull_meV_per_atom": 18, "cohesive_energy_eV_per_atom": 2.47, "band_gap_eV": 1.31, "gap_is_direct": false, "least_direct_gap_eV": 1.32, "density_g_per_cm3": 4.15, "volume_Å3_per_atom": 30.83, "magnetic_order": "none", "dimensions_of_bonding": 3, "is_polar": true, "nearest_neighbours_Å": {"Ag–As": 2.54, "K–As": 3.38, "K–K": 3.49, "Cs–K": 3.51}, "neighbours": {"Cs": "6 K at 3.51 to 4.12 Å, 4 As (1 at 3.58, 1 at 3.64 and 2 at 3.70 Å) and 4 Ag at 3.70 Å", "K1": "4 As (1 at 3.38, 2 at 3.49 and 1 at 3.50 Å), 2 Cs at 3.51 and 4.12 Å, 4 Ag (2 at 3.72 and 2 at 4.05 Å) and 4 K (2 at 3.80 and 2 at 3.85 Å)", "K2": "4 K (1 at 3.49, 2 at 3.80 and 1 at 4.16 Å), 4 As (1 at 3.60, 1 at 3.65 and 2 at 3.69 Å), 4 Ag (2 at 3.61 and 2 at 3.72 Å) and 2 Cs at 3.83 Å", "K3": "4 As (1 at 3.41, 2 at 3.46 and 1 at 3.51 Å), 4 K (1 at 3.49, 2 at 3.85 and 1 at 4.16 Å), 4 Ag (2 at 3.65 and 2 at 4.07 Å) and 2 Cs at 3.78 Å", "Ag": "2 As at 2.54 Å (179° apart), 2 Ag at 2.99 and 3.04 Å, 4 K (1 at 3.61, 1 at 3.65 and 2 at 3.72 Å) and 2 Cs at 3.70 Å", "As1 and As2": "2 Ag at 2.54 Å (72 to 74° apart), 6 K at 3.38 to 3.69 Å and 2 Cs at 3.58 to 3.70 Å"}, "lowest_mixture_of_other_formulas": [{"formula": "K2AgAs", "space_group": "Cmcm", "share_of_atoms": 0.75, "formation_energy_eV_per_atom": -0.486, "structure_is_from": "the Materials Project"}, {"formula": "Cs2AgAs", "space_group": "Cmcm", "share_of_atoms": 0.25, "formation_energy_eV_per_atom": -0.496, "structure_is_by_analogy": true}], "energy_above_that_mixture_meV_per_atom": 18}, "notes_on_the_results": {"notes": ["No moments survive from a start with parallel spins.", "The band gap is indirect, from a point near k = (0.05, 0.19, −0.17) to Γ. At their nearest, the two edges' k-points lie 0.26 Å⁻¹ apart. The least direct gap lies at Γ. Here k is in the reciprocal axes of the conventional cell."], "on_the_method": {"known_error": "On compounds with a large volume per atom in our tests, it missed measured formation enthalpies by 0.06 eV per atom and volumes by 1.7% on average. Its competing phases and elements may have used any of our builds. Put on one zero, their energies agreed within 0.13 meV per atom in nine of ten, but about one magnetic run in fifty ended in another state."}}, "run_times": {"relaxation_and_ground_state": ["The learned potential PET-MAD, first guess at the structure, which DFT may not use (8 atoms): 10 s on 4 vCPUs (AMD EPYC).", "r²SCAN+rVV10 single point, 2 runs (8 atoms): 13 s (36 k-points, spin-polarised) and 48 s (150 k-points) on 4 vCPUs (Intel Xeon).", "r²SCAN+rVV10 relaxation (8 atoms, 36 k-points, 5 steps): 25 s on 4 vCPUs (Intel Xeon).", "r²SCAN+rVV10 single point with band energies (8 atoms, 36 k-points, bands at 113 k-points): 7 s on 16 vCPUs (AMD EPYC).", "r²SCAN+rVV10 single point with band energies, 2 runs (8 atoms, 36 k-points): 12 s (bands at 17 k-points) and 56 s (bands at 44 k-points) on 4 vCPUs (Intel Xeon).", "Together these used 13 vCPU-minutes."]}}